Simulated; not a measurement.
{"material": "HfO2 with Y on 6.25% of the cation sites and compensating vacancies on 1.56% of the O sites, as a (111) film at +3% biaxial strain", "series": ["Fluorite oxides with 2 Y on cation sites and 1 anion vacancy, in a cell of 32 formula units, as a (111) film at +3% strain: the host changes", "HfO2 with 2 X on cation sites and 1 anion vacancy, in a cell of 32 formula units, as a (111) film at +3% strain: the element X changes", "HfO2 with 2 Y on cation sites and 1 anion vacancy, in a cell of 32 formula units, as a (111) film: the strain changes"], "method": "Plane-wave PAW DFT in our DFT code, with static nuclei, in a neutral periodic cell of 32 formula units, Hf30Y2O63. Structures were searched with the learned potential PET-MAD, which also proposed the steps, and relaxed on r²SCAN+rVV10's forces at the k-point (¼, ¼, ¼). Values in r²SCAN, PBEsol and LDA are each relaxed again in that functional, on its own lattice, and HSE06's are single points on the r²SCAN+rVV10 structures. Energies, gaps and charges are taken on four k-points that include Γ, after a search for lower electronic states, which also tries spin in the main method, and in the others if the gap is narrow. A gap is between the last filled and the first empty level there, a defect's included. The smooth cutoff is centred at 570 eV, or 510 eV in HSE06. The film is a bulk cell with no surfaces, whose plane is held at this strain from the same composition's stress-free polar phase (positive is tensile). It can stretch and shear out of that plane. The polar phase's long axis is a, its polar and spacer layers alternate along b, and its polar axis is c. Space groups are those of the pure oxides. The starting state was tested for a plateau by relaxing its atoms further, towards 0.001 eV/Å, and then its cell if they moved, and any fall of over 0.5 meV per formula unit was kept. The reversed states and any minimum on a route weren't tested so. The cations are in one fixed quasi-random arrangement. Coordinations are Hoppe's effective ones, with their weighted bond lengths. The dopants' and vacancies' sites aren't searched again in the reversed state, so it can differ in energy. Uniform reversal is a climbing elastic band on which the rows of anions along c are held in step, as is the ions' net shift along a and b. The atoms are otherwise free. A barrier is its top over the starting state. That top wasn't tested for a second unstable direction, so a lower way may lie beside it. The polarisation is half the charge that a reversal moves along c, by Berry phases. Those phases, and the images' and the reversed state's energies, are at (¼, ¼, ¼). The steepest slope is the field along c at which the band's own path would run downhill throughout. Nothing is relaxed in a field, so it only estimates the intrinsic coercive field. Real films switch by nuclei and moving walls, at lower fields. The free path holds no atoms, and its barrier depends on the cell's size. It was searched with PET-MAD, on which its way between the saddles rests. The other methods have only the saddle that is highest in the main one.", "known_errors": ["The checks against measurements give mean differences, for r²SCAN+rVV10 unless another method is named. Our marks were set beforehand. A value's is in brackets, and changes between compositions or stresses have to be within 50% of their size, with 80% going the right way.", "The polarisation by the tetragonal route, against spontaneous ones inferred from Y-doped HfO2 films: 12% off on 3 values (mark 20%). This met our marks.", "That polarisation, against √3 times the remanent one of (111) HfO2 films with Ce, Y or Zr: 2.1 times as large on 5 values (mark 20%); the changes are 46% off; 2 of 2 go the right way. This missed our marks. A remanent value counts only the part of a film that is polar and switches.", "The steepest slope of a uniform reversal's energy against its polarisation, on the route where it's least, against the coercive fields along c of (111) HfO2 films with Ce, Y or Zr: 7.7 times as large on 5 values (mark 50%). This missed our marks. Films switch by nuclei and moving walls.", "Barriers have no measured values. Other dopants weren't checked, nor the effects of vacancies or strain.", "VASP's r²SCAN+rVV10 differs by 4% on 22 barriers (of 74 meV per formula unit on average).", "In undoped crystals, on 24 barriers (of 106 meV per formula unit on average), the differences from the RPA are 5% for r²SCAN+rVV10, 7% for r²SCAN, 5% for PBEsol, 9% for LDA and 12% for HSE06.", "The free path is searched twice, the second time harder, and the lower sound one is kept. ", "Our DFT code warns that the Berry phases' mesh is coarse, but 2×2×4 k-points changed 15 polarisations by 0.3% at most.", "Another quasi-random arrangement of the dopants changed 48 uniform barriers by 11% on average, and 37 meV per formula unit at most."], "starting_state": {"r²SCAN+rVV10": {"a_b_c_A": [5.311, 5.104, 5.118], "angles_deg": [92.1, 92.2, 91.9], "volume_per_cation_site_A3": 34.61, "by_element": {"Y": {"coordination": 6.4, "bond_A": 2.279, "bader_charge_e": 2.25}, "Hf": {"coordination": 6.4, "bond_A": 2.136, "bader_charge_e": 2.73}, "O": {"coordination": 3.3, "bond_A": 2.143, "bader_charge_e": -1.37}}, "mean_anion_shifts_from_fluorite_A": {"tetragonal_along_a": 0.36, "polar_along_c": 0.221, "antipolar_along_c": 0.238}, "mean_stress_in_the_plane_GPa": 8.4}, "gap_eV": {"r²SCAN+rVV10": 3.97, "HSE06": 5.1}}, "uniform_reversal": {"by the tetragonal structure": {"motion": "The threefold oxygens go back through their fluorite sites, and the same layers end polar.", "barrier_meV_per_formula_unit": {"r²SCAN+rVV10": 34.5, "r²SCAN": 29.8, "PBEsol": 30.2, "LDA": 32.8, "HSE06": 33.9}, "polarisation_uC_per_cm2": {"r²SCAN+rVV10": 38.7, "r²SCAN": 35.1, "PBEsol": 39.3, "LDA": 43.0}, "steepest_slope_as_a_field_there_and_back_MV_per_cm": {"r²SCAN+rVV10": [14.3, 5.1], "r²SCAN": [13.2, 4.1], "PBEsol": [14.6, 4.6], "LDA": [14.0, 5.9]}, "reversed_state's_energy_meV_per_formula_unit": {"r²SCAN+rVV10": 13.1, "r²SCAN": 13.4, "PBEsol": 11.8, "LDA": 11.7}, "r²SCAN+rVV10": {"tetragonal_minimum": "none, so the band may pass by other structures", "polarisation_normal_to_the_film_uC_per_cm2": 21.8, "anions'_mean_travel_against_the_cations_A": 0.443, "effective_charge_of_an_anion_over_that_travel_e": -1.92, "images": {"charge_switched_uC_per_cm2": [0.0, 6.8, 15.2, 26.2, 33.6, 38.7, 40.6, 41.5, 47.4, 55.7, 63.8, 71.1, 77.4], "energy_meV_per_formula_unit": [0.0, 5.4, 12.8, 16.8, 19.8, 20.1, 20.8, 26.1, 34.2, 30.8, 25.3, 17.6, 13.1], "largest_force_left_eV_per_A": 0.07}}, "top": {"r²SCAN+rVV10": {"a_b_c_A": [5.273, 5.133, 5.085], "angles_deg": [92.2, 93.0, 92.0], "volume_per_cation_site_A3": 34.31, "by_element": {"Y": {"coordination": 6.7, "bond_A": 2.27, "bader_charge_e": 2.25}, "Hf": {"coordination": 6.1, "bond_A": 2.119, "bader_charge_e": 2.73}, "O": {"coordination": 3.2, "bond_A": 2.128, "bader_charge_e": -1.37}}, "mean_anion_shifts_from_fluorite_A": {"tetragonal_along_a": 0.322, "polar_along_c": -0.049, "antipolar_along_c": -0.118}, "mean_stress_in_the_plane_GPa": 3.6}, "gap_eV": {"r²SCAN+rVV10": 4.03, "HSE06": 5.15}}}, "with the layers changing roles": {"motion": "The spacer layers turn polar as the polar ones turn into spacers. Halfway is the Pbcn structure, or the tetragonal one where the antipolar shift vanishes.", "no_band_to_a_reversed_state": "In r²SCAN+rVV10 the reversed state distorted past our own limits for counting it as that phase, or changed its variant. It ended 0.34 Å rms from the pure polar phase, with 7 atoms over 0.7 Å from its sites, and 41% of the way to the monoclinic phase."}, "across the cation planes": {"motion": "The threefold oxygens go on through a plane of cations, by the Pbcm structure. That moves charge the opposite way to the other two routes.", "barrier_meV_per_formula_unit": {"r²SCAN+rVV10": 184.4, "r²SCAN": 197.6, "PBEsol": 182.4, "LDA": 182.3, "HSE06": 211.6}, "polarisation_uC_per_cm2": {"r²SCAN+rVV10": 74.5, "r²SCAN": 76.8, "PBEsol": 74.1, "LDA": 72.8}, "steepest_slope_as_a_field_there_and_back_MV_per_cm": {"r²SCAN+rVV10": [20.5, 19.1], "r²SCAN": [20.7, 19.4], "PBEsol": [20.6, 19.2], "LDA": [22.7, 20.8]}, "reversed_state's_energy_meV_per_formula_unit": {"r²SCAN+rVV10": -4.1, "r²SCAN": -3.3, "PBEsol": -4.7, "LDA": -5.5}, "r²SCAN+rVV10": {"polarisation_normal_to_the_film_uC_per_cm2": 41.9, "anions'_mean_travel_against_the_cations_A": 0.804, "effective_charge_of_an_anion_over_that_travel_e": -2.03, "images": {"charge_switched_uC_per_cm2": [0.0, 8.7, 19.2, 33.5, 52.1, 72.9, 93.2, 112.3, 127.9, 139.9, 149.0], "energy_meV_per_formula_unit": [0.0, 8.0, 39.9, 102.0, 161.8, 184.0, 163.6, 110.8, 49.1, 7.0, -4.1], "largest_force_left_eV_per_A": 0.06}}, "top": {"r²SCAN+rVV10": {"a_b_c_A": [5.349, 5.044, 5.064], "angles_deg": [93.5, 92.3, 92.1], "volume_per_cation_site_A3": 34.05, "by_element": {"Y": {"coordination": 5.8, "bond_A": 2.272, "bader_charge_e": 2.24}, "Hf": {"coordination": 6.0, "bond_A": 2.127, "bader_charge_e": 2.71}, "O": {"coordination": 3.1, "bond_A": 2.123, "bader_charge_e": -1.36}}, "mean_anion_shifts_from_fluorite_A": {"tetragonal_along_a": 0.338, "polar_along_c": 0.607, "antipolar_along_c": 0.605}, "mean_stress_in_the_plane_GPa": 10.0}, "gap_eV": {"r²SCAN+rVV10": 3.93, "HSE06": 4.95}}}}, "easiest_uniform_route": {"r²SCAN+rVV10": "by the tetragonal structure", "r²SCAN": "by the tetragonal structure", "PBEsol": "by the tetragonal structure", "LDA": "by the tetragonal structure", "HSE06": "by the tetragonal structure"}, "lowest_free_path_found": {"search": "PET-MAD relaxed 8 paths, towards 2 reversed states. The one that was kept, by its r²SCAN+rVV10 top, began as the route by the tetragonal structure, taken as a moving front. It has 3 high summits in PET-MAD, of which r²SCAN+rVV10 refined 1.", "barrier_meV_per_formula_unit": {"r²SCAN+rVV10": 21.0, "r²SCAN": 19.0, "PBEsol": 18.5, "LDA": 18.8, "HSE06": 22.3}, "r²SCAN+rVV10": {"barrier_eV_per_cell": 0.67, "barrier_over_the_lowest_uniform_one": 0.61, "rows_of_oxygen_at_the_top": {"under a fifth of the way": 0, "on their way": 3, "over four fifths of the way": 5}}, "top": {"r²SCAN+rVV10": {"a_b_c_A": [5.299, 5.109, 5.094], "angles_deg": [92.4, 92.6, 92.0], "volume_per_cation_site_A3": 34.38, "by_element": {"Y": {"coordination": 6.6, "bond_A": 2.271, "bader_charge_e": 2.25}, "Hf": {"coordination": 6.2, "bond_A": 2.123, "bader_charge_e": 2.73}, "O": {"coordination": 3.2, "bond_A": 2.132, "bader_charge_e": -1.37}}, "mean_anion_shifts_from_fluorite_A": {"tetragonal_along_a": 0.342, "polar_along_c": -0.135, "antipolar_along_c": -0.159}, "mean_stress_in_the_plane_GPa": 5.1}, "gap_eV": {"r²SCAN+rVV10": 4.14, "HSE06": 5.27}}}, "changes": {"from": "HfO2 with Y on 6.25% of the cation sites and compensating vacancies on 1.56% of the O sites, as a (111) film at 0% biaxial strain", "the barrier to uniform reversal by the tetragonal structure, in meV per formula unit": {"r²SCAN+rVV10": -34.4, "r²SCAN": -39.4, "PBEsol": -33.6, "LDA": -28.1, "HSE06": -31.0, "methods_agree_on_the_sign": "yes"}, "the barrier to uniform reversal across the cation planes, in meV per formula unit": {"r²SCAN+rVV10": 19.3, "r²SCAN": 21.4, "PBEsol": 17.3, "LDA": 18.3, "HSE06": 20.2, "methods_agree_on_the_sign": "yes"}, "the barrier on the lowest free path found, in meV per formula unit": {"methods_agree_on_the_sign": "yes", "note": "The two paths lead to different reversed states, by different routes, which the methods can rank differently."}, "the polarisation that reverses by the tetragonal structure, in μC/cm²": {"r²SCAN+rVV10": -10.3, "r²SCAN": -12.3, "PBEsol": -10.3, "LDA": -8.7, "methods_agree_on_the_sign": "yes"}, "the polarisation that reverses across the cation planes, in μC/cm²": {"r²SCAN+rVV10": 7.0, "r²SCAN": 8.3, "PBEsol": 7.0, "LDA": 5.8, "methods_agree_on_the_sign": "yes"}}, "r²SCAN+rVV10_structure_at_the_top_by_the_tetragonal_structure": {"cell_A": [[10.542, -0.112, -0.284], [-0.262, 10.259, -0.284], [-0.262, -0.112, 10.166]], "fractional_positions": {"Y": "0.9833 0.0074 0.0261; 0.2514 0.5034 0.2759", "Hf": "0.9926 0.0014 0.5244; 0.0218 0.2455 0.2719; 0.0022 0.2640 0.7698; 0.9881 0.5126 0.0277; 0.9970 0.4979 0.5231; 0.0206 0.7480 0.2710; 0.0056 0.7570 0.7672; 0.2524 0.9918 0.2692; 0.2581 0.9824 0.7561; 0.2257 0.2321 0.0080; 0.2423 0.2304 0.5258; 0.2594 0.4861 0.7614; 0.2336 0.7442 0.0155; 0.2449 0.7319 0.5271; 0.4781 0.0153 0.0237; 0.4952 0.0122 0.5234; 0.5159 0.2491 0.2765; 0.5134 0.2658 0.7611; 0.4984 0.5180 0.0105; 0.4972 0.5128 0.5205; 0.5122 0.7492 0.2716; 0.5125 0.7690 0.7577; 0.7497 0.9969 0.2610; 0.7604 0.9930 0.7550; 0.7299 0.2422 0.0212; 0.7519 0.2369 0.5157; 0.7525 0.4983 0.2588; 0.7605 0.4961 0.7585; 0.7336 0.7506 0.0142; 0.7536 0.7345 0.5106", "O": "0.1468 0.1235 0.1531; 0.1016 0.1059 0.3963; 0.1469 0.1105 0.6488; 0.0816 0.1426 0.9000; 0.1017 0.3688 0.1333; 0.1691 0.3494 0.3914; 0.1039 0.3632 0.6348; 0.1600 0.3750 0.8844; 0.1418 0.6251 0.1415; 0.1052 0.6128 0.4004; 0.1495 0.6119 0.6512; 0.0781 0.6363 0.9029; 0.0973 0.8668 0.1397; 0.1818 0.8509 0.3795; 0.1035 0.8601 0.6247; 0.1588 0.8672 0.8753; 0.3881 0.1649 0.1366; 0.3546 0.1322 0.3977; 0.3959 0.1240 0.6527; 0.3236 0.1057 0.9026; 0.4245 0.3953 0.3613; 0.3584 0.3736 0.6273; 0.4045 0.3747 0.8878; 0.3975 0.6171 0.1444; 0.3678 0.6465 0.4046; 0.3981 0.6226 0.6518; 0.3315 0.6164 0.9018; 0.3366 0.8962 0.1209; 0.4272 0.8994 0.3657; 0.3601 0.8729 0.6269; 0.4100 0.8806 0.8760; 0.6348 0.1199 0.1492; 0.6042 0.1163 0.4001; 0.6479 0.1333 0.6519; 0.5713 0.1431 0.9054; 0.5774 0.3738 0.1293; 0.6788 0.3514 0.3684; 0.6054 0.3791 0.6233; 0.6588 0.3785 0.8775; 0.6473 0.6253 0.1437; 0.6075 0.6122 0.3930; 0.6507 0.6315 0.6469; 0.5822 0.6413 0.8954; 0.5820 0.8695 0.1266; 0.6748 0.8498 0.3693; 0.6056 0.8811 0.6244; 0.6596 0.8766 0.8748; 0.8796 0.1461 0.1564; 0.8499 0.1088 0.4065; 0.8981 0.1259 0.6493; 0.8254 0.1336 0.8936; 0.8350 0.3956 0.1156; 0.9211 0.3713 0.3790; 0.8557 0.3767 0.6296; 0.9110 0.3959 0.8727; 0.8946 0.6351 0.1510; 0.8554 0.6113 0.4007; 0.8990 0.6232 0.6458; 0.8322 0.6274 0.8998; 0.8328 0.8886 0.1253; 0.9231 0.8732 0.3763; 0.8529 0.8795 0.6185; 0.9011 0.8828 0.8618"}}, "run_times": ["tighter r²SCAN+rVV10 relaxations of the phases in our DFT code, 7 runs (95 atoms): 78 to 303 s each on 8 vCPUs (AMD EPYC 9755, Intel Xeon).", "one route's r²SCAN+rVV10 relaxations and elastic bands in our DFT code, with starts and steps from PET-MAD, 3 runs (95 atoms): 318 to 1,297 s each on 8 vCPUs (AMD EPYC 9755).", "a search for paths with PET-MAD, and its r²SCAN+rVV10 saddles in our DFT code, 2 runs (95 atoms): 823 to 1,003 s each on 16 vCPUs (Intel Xeon 6975P-C).", "r²SCAN+rVV10 single points in our DFT code, with a search for lower electronic states and Bader charges (95 atoms): 2,409 s on 8 vCPUs (AMD EPYC 9755).", "the phases, bands and saddle relaxed again in r²SCAN, in our DFT code, with steps from PET-MAD (95 atoms): 1,675 s on 8 vCPUs (AMD EPYC 9755).", "tighter r²SCAN relaxations of the phases in our DFT code (95 atoms): 590 s on 8 vCPUs (AMD EPYC 9755).", "r²SCAN single points in our DFT code, with a search for lower electronic states (95 atoms): 971 s on 8 vCPUs (AMD EPYC 9755).", "the phases, bands and saddle relaxed again in PBEsol, in our DFT code, with steps from PET-MAD (95 atoms): 1,341 s on 8 vCPUs (AMD EPYC 9755).", "tighter PBEsol relaxations of the phases in our DFT code (95 atoms): 344 s on 8 vCPUs (AMD EPYC 9755).", "PBEsol single points in our DFT code, with a search for lower electronic states (95 atoms): 230 s on 8 vCPUs (AMD EPYC 9755).", "the phases, bands and saddle relaxed again in LDA, in our DFT code, with steps from PET-MAD (95 atoms): 1,636 s on 8 vCPUs (AMD EPYC 9755).", "tighter LDA relaxations of the phases in our DFT code (95 atoms): 194 s on 8 vCPUs (AMD EPYC 9755).", "LDA single points in our DFT code, with a search for lower electronic states (95 atoms): 256 s on 8 vCPUs (AMD EPYC 9755).", "HSE06 single points in our DFT code, with a search for lower electronic states (95 atoms): 81 s on one H100.", "r²SCAN+rVV10 single points in our DFT code, with a search for lower electronic states and Berry phases (95 atoms): 1,716 s on 8 vCPUs (AMD EPYC 9755).", "r²SCAN single points in our DFT code, with a search for lower electronic states and Berry phases (95 atoms): 1,553 s on 8 vCPUs (AMD EPYC 9755).", "PBEsol single points in our DFT code, with a search for lower electronic states and Berry phases (95 atoms): 557 s on 8 vCPUs (AMD EPYC 9755).", "LDA single points in our DFT code, with a search for lower electronic states and Berry phases (95 atoms): 486 s on 8 vCPUs (AMD EPYC 9755)."]}